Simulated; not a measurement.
{"film": "IrAl", "face": "IrAl(110)", "precursor": "IrCp(CO)2", "co_reactants": ["Al(CH3CH(CH2)CH3)3"], "abbreviations": {"CH3CH(CH2)CH3": "isobutyl, C4H9", "CpH": "cyclopentadiene, C5H6", "Cp": "cyclopentadienyl, C5H5"}, "about": "A calculated cycle of thermal atomic layer deposition (ALD), in growth on one face of the film itself, so it says nothing of nucleation on another material. Its values are calculated, and use a measurement only where they say so. The precursor and the process may never have been tried, and volatility wasn't calculated. * marks an adsorbed species, (g) a gas and (s) a solid. Formulas show which atoms are joined, and no multiple bonds.", "caveat": "In rev-vdW-DF2's tests of this slab with Cl, CO and an adatom, a finer k-mesh than the energies' moved an energy of adsorption by up to 0.04 eV (2.2%), a wider cell (where the site was the same) by 0.02 eV (1.0%), and more held layers by 0.08 eV (4.1%), where the percentages are of those energies' mean size.", "series": ["Thermal ALD on IrAl(110) with Al(CH3CH(CH2)CH3)3, in which the metal's precursor changes", "Thermal ALD on IrAl(110) from IrCp(CO)2, in which the co-reactant changes", "Thermal ALD from IrCp(CO)2 and Al(CH3CH(CH2)CH3)3, in which the film or its face changes"], "conditions": "IrCp(CO)2 at 10 Pa for 2 s, then Al(CH3CH(CH2)CH3)3 at 100 Pa for 10 s, each followed by 5 s in vacuum.", "method": {"slab": "The slab was cut from the crystal at rev-vdW-DF2's lattice (a = 3.006 Å), and is 6.5 Å thick, with its lowest 50% of atoms held and Al and Ir outermost. In rev-vdW-DF2 it had the lowest surface energy, by only 1 to 3%, of 8 endings of 5 low-index faces that aren't polar, each in its smallest cell, at chemical potentials midway between those of the film's equilibria with its two neighbouring solids.", "dft": "Plane-wave PAW DFT in our DFT code. Each adsorbed fragment and each step was calculated alone on a slab about 11 to 14 Å wide. Learned potentials proposed poses and paths, and rev-vdW-DF2 gave the structures and the adsorbates' harmonic vibrations. r²SCAN+rVV10, optB88-vdW and RPBE are single points on those. optB88-vdW is close kin to rev-vdW-DF2, so their agreement shows little. RPBE has no dispersion, and can leave a molecule unbound on those structures, which acts as a false barrier to its landing, so its kinetics means little for bulky precursors.", "network": "The steps were listed by rule: the loss of each ligand, the scissions of small fragments, chosen transfers of H and of ligands, and the ways to volatile products. A step outside that list may be faster. A metal complex or silane that any of our cycles doses is taken only in the pose in which it lands, even where a step makes it on the face. Some have a form that is lower by 0.2 to about 2 eV, so such a step can be far too slow. A larger ligand breaks down only by the one or two routes that a rough search with the learned potential PET-MAD found easiest, and takes H in one order. That choice matters: for one Ru precursor, adding other cycles' carbon fragments cut the growth 7 to 600 times, and the precursor's own deposition thousands of times. The co-reactant by itself runs on all this cycle's steps, which depend on the precursor's ligands, so its own deposit, and whether growth counts as self-limited, can differ greatly between cycles on one face.", "rates": "Harmonic transition-state theory, on the adsorbates' own modes less a saddle's lowest, with those under 50 cm⁻¹ raised to that, and ideal gases with their full entropy. There's no tunnelling, and equivalent paths count once. Diffusion and a molecule's landing in its adsorbed state are assumed to have no barrier. An atom joins or leaves a solid, with no barrier, as a bare adatom. On a flat face a lone one usually lies well above the solid, so the last ligand may leave more easily at a real step or island. A metal atom can also do so with one of the face's O, as at a kink, and in a further run with one halogen. Either can give etching, which may or may not be real. Where DFT's layers of a compound film's own elements, or of Al or Zn, gather into islands, atoms also pass straight between those and the solids, which can speed etching as well as growth, though a step's values are a lone adatom's. Other atoms first have to leave theirs.", "simulation": "Our own mean-field rate equations, with 15 sites a nm² and nothing fitted to measurements, ran from the clean face for up to 100 cycles. Residues can go on building up for thousands, so even a growth that isn't marked as still changing may later fall, or stop. By-products never return, one with a metal, Si or B but no C or H leaves no faster than its vapour pressure in that functional allows (where it isn't also a reactant, and the calculated solids and 100 Pa of O2 can make it up; RPBE's is often many powers of ten above the others', and can give false etching), and the face keeps its structure. In a cycle, residues stay on top and block the face, and a solid that their chemical potentials favour is only noted. The precursor was also run by itself, on the steps that all its cycles on this face share, and once more with its metal's carbides, nitrides, oxides and phosphides free to grow and one atomic layer of the film within reach. Any carbon of its own can also become graphite, with no barrier, in a third such run, and in no other. In those three its own O, and its N except on a nitride, are crowded as its other fragments are. No other solid has a surface of its own, so the model can miss the growth of an oxide that ends a real window. The cycles ended sooner only where they repeated exactly, or were very slow to integrate. Any others are marked as still changing if their deposit varied by over 5% plus 0.005 atoms a nm² in the last 30, unless they swing. A swing's mean can depend on the time steps. The metal and each calculated compound of the film's two elements can grow, with no barrier to nucleation or to mixing, though a bare metal atom reaches a compound only through its pure solid, and one atomic layer of the earlier film can react in each cycle, or in the whole of a reactant's run by itself. Many windows rest on that depth. Bare foreign adatoms that are under 1e-20 a site name no solid, unless the face also holds islands of them, or bare carbon chains.", "crowding": "A fragment's binding weakens as in DFT's layers of it, or of one with the same two or more atoms other than H, and steeply beyond the densest, which a small cell can make too sharp for a large ligand. Any other, and NH3, is raised by the layer's spreading pressure times its van der Waals footprint, and if it's volatile by at most its binding. Any attraction in DFT's layers is left out, unless single atoms gather into islands. A gas with a calculated vapour pressure counts as volatile above 1e-4 Pa, a sharp switch that can itself start or stop the growth. Only this cycle's own layers lend their curves, so another cycle on this face may crowd the same fragment differently. A molecule that may lie on top of the layer takes almost no room, so one that evaporates slowly can pile up past a layer. A metal complex's saddle is raised as its reactants are, and any other by the mean of its two sides. There are no hydrogen bonds between unlike species, so NH3 and H2O are hindered too much. In 5678 of our rev-vdW-DF2 calculations of a fragment or a saddle in a layer of another, made after this rule was chosen, the mean rise was 0.52 eV, and 0.80 eV by this rule, whose mean error was 0.50 eV (77% of the rises' mean size). 40% of those layers were of O, CO, Cl or F, and 75% on pure metals. A full layer can jam, since a step's products need their whole size in it, which can give a false lack of growth. Growth can be very sensitive to those sizes: making one residue 7% smaller cut one cycle's a hundredfold, and giving fragments that differ only in H their own sizes, in place of one, moved some onsets by over 200 K, in several functionals alike. The model also assumes that H crowds only H, that bare metal atoms crowd only each other, that a co-reactant's own O, N, halogen, Si, B, Al or Zn species crowd only each other (but for O beside a halide or oxide precursor), and that all the rest crowd each other. In DFT's layers those groups do crowd each other. The assumption stands in for a real layer's defects and for reactions on top of it, so the groups' amounts can add up to more than a real face holds. One further run has a single group. Where a layer was calculated in two cells, and its lone fragment binds more strongly in the wider one than in the narrower, that gain is left out, as is any smaller repulsion."}, "checks_against_measurements": ["This model missed our pass mark against published processes (70% of each outcome right, and temperatures within 50 K, better than guessing their median and 75% in order). So did an earlier version, whose cases guided its changes. It ran at its own doses, on flat faces, and is fitted to no case, but wasn't built blind to any. Growth counted, self-limited or not, at any temperature that the paper tried, unless one foreign solid stayed favoured. The figures are rev-vdW-DF2's. Its new cases are too few for a pass. Of 6 processes that grew the metal, it grew it in 3, but all of those are just old cases with one more dose. In 6 that grew an oxide or a nitride, it grew no metal, but nothing else either. For 7 precursors, its temperatures of decomposition were a mean 219 K from the published ones (42% of the absolute temperature; +162 K with its sign), or 120 K (23%; +40 K) if their carbon can become graphite, against 85 K for guessing their median. Many of the published ones are only upper bounds, and one is disputed. On the old cases, which are no test of the changes, it grew the metal in 19 of the 24 that did (RPBE in 4, and rev-vdW-DF2 in 2 if every adsorbate crowds every other), and wrongly in 3 of the 11 that didn't. It was off by 78 K (16%; +58 K) in 18 lowest reported temperatures of growth, against 47 K for guessing, and by 267 K (50%; +255 K) in 8 of decomposition, or 126 K (24%; +37 K) with graphite, against 86 K. Temperatures outside 50 to 650 °C count as those ends, and without graphite 9 of the 15 precursors didn't decompose below 650 °C. Most of the processes that grew the metal burn the ligands of Ru, Rh or Ir, and none confirms the model's growth from a chloride, or of a silicide or an aluminide.", "Against the tabulated enthalpies of 26 whole reactions of 12 precursors (halides, carbonyls and RuO₄), for each molecule of precursor, the mean absolute error was 1.57 eV (47% of the mean size) in rev-vdW-DF2, 1.59 (47%) in r²SCAN+rVV10, 1.94 (57%) in optB88-vdW and 1.76 (52%) in RPBE. Every one was too far uphill in every method, so the methods' spread doesn't show this error. VASP repeated three of them in all but RPBE, and was a further 0.05 to 0.36 eV uphill (2% to 13% of the error). In rev-vdW-DF2, 93 differences between them of over 0.3 eV (5.1 on average) were 15% off, and 95% had the right sign. So rev-vdW-DF2 missed our pass mark (0.5 eV and 15%). For 3 that burn two precursors' ligands, the mean absolute error was 5.53 eV (8.9% of the mean size) in rev-vdW-DF2, 4.46 (7.1%) in r²SCAN+rVV10, 5.67 (9.1%) in optB88-vdW and 4.88 (7.8%) in RPBE. So rev-vdW-DF2 missed our pass mark (the same).", "Against 15 barriers of small molecules on Ru, Rh, Ir and NiAl, derived from measurements (three are those of functionals that match molecular beams, one of them RPBE), the mean absolute error was 0.41 eV (46% of the mean size) in rev-vdW-DF2, 0.50 (55%) in r²SCAN+rVV10, 0.35 (39%) in optB88-vdW and 0.16 (18%) in RPBE. On average rev-vdW-DF2 put the 7 from the gas 0.56 eV (77%) too low, the 5 splittings on the surface 0.29 eV (31%) too low and the 3 recombinations 0.28 eV (22%) too high. In rev-vdW-DF2, 29 differences between them of over 0.2 eV (0.87 on average) were 58% off, and 86% had the right sign. So rev-vdW-DF2 missed our pass mark (0.2 eV and 25%, with differences under 50% off and 85% right in sign). RPBE met it. Trends between faces are barely tested. No measured case had a halogen, a precursor or a large ligand, or was on Mo or a silicide.", "Against 9 binding energies of H, O and small molecules on Ru, Rh and Ir, derived from measurements, the mean absolute error was 0.33 eV (29% of the mean size) in rev-vdW-DF2, 0.49 (43%) in r²SCAN+rVV10, 0.33 (29%) in optB88-vdW and 0.29 (25%) in RPBE. In rev-vdW-DF2, all of them were too strong. RPBE's error is mostly that of NH₃ and two alkanes, which it binds too weakly or not at all. In rev-vdW-DF2, 7 differences between them of over 0.2 eV (0.61 on average) were 25% off, and 100% had the right sign. So rev-vdW-DF2 missed our pass mark (0.2 eV and 25%, with differences under 50% off and 85% right in sign). Trends between faces are barely tested. No measured case had a halogen, a precursor or a large ligand, or was on Mo or a compound."], "this_network": {"fragments": 89, "steps": {"with a saddle": 120, "with no saddle on their lowest proposed path": 2, "with an estimated top": 2}, "layers": 15}, "how_steps_are_given": "Each functional's list is the reaction energy and the barrier (electronic, in eV), and log10 of the rate constant per second at 200, 300 and 400 °C. All are for the bare face, and count from reactants that lie apart, so crowding changes them. A rate is the constant times each reactant's coverage, and a landing's is for one site at its dose's pressure. The bonds and the prefactor are rev-vdW-DF2's, and the prefactor goes with the electronic barrier at 300 °C. The lists of fastest steps rank only scissions, chosen transfers and desorption, and not additions or most other reverse steps, which may be faster.", "cycle": {"simulation": "rev-vdW-DF2's at 400 °C", "outcome": "no growth of IrAl, with solid C favoured", "route": "A closed route for one unit of film, which doesn't run at any useful rate. It's pieced together from the commonest steps in any of that simulation's cycles, with a preference for taking up a co-reactant and for ordinary by-products.", "net": {"reaction": "2 Al(CH3CH(CH2)CH3)3(g) + IrCp(CO)2(g) → IrAl(s) + AlCp(g) + 6 CH3C(CH2)CH3(g) + 2 CO(g) + 3 H2(g)", "electronic energy, and free energy at 200, 300 and 400 °C with each gas at 1 bar, in eV": {"rev-vdW-DF2": [4.19, -3.04, -4.34, -5.64], "r²SCAN+rVV10": [4.9, -2.34, -3.64, -4.93], "optB88-vdW": [4.28, -2.95, -4.25, -5.55], "RPBE": [2.88, -4.36, -5.66, -6.95]}, "agreement": "The functionals agree on the sign at 300 °C, where they differ by up to 2.02 eV, or 45% of its mean size.", "by_other_methods": {"about": "Enthalpy at 298 K, partly from measurement. The gases and the solid's free atoms are in each method, in Gaussians, with rev-vdW-DF2's vibrations. The atoms condense by their elements' measured enthalpies of sublimation (CRC Handbook, 2000), and a compound forms from its elements in rev-vdW-DF2. It has no spin–orbit coupling, whose lowering of a heavy atom would put deposition further downhill. No rate or simulation uses it. Against the tabulated enthalpies of 12 reductions of gaseous halides and oxides by H₂, the mean absolute error was 0.46 eV (20% of the mean size) in ωB97M-V, 0.55 (23%) in ωB97M(2) and 0.35 (15%) in CCSD(T). So ωB97M-V missed our pass mark (0.5 eV and 15%). On the 26 reactions by which the slabs' methods were checked, the mean absolute error was 0.72 eV (21% of the mean size) in ωB97M-V, 0.85 (25%) in ωB97M(2) and 0.32 (9.4%) in CCSD(T). On the 3 that burn ligands, the mean absolute error was 1.68 eV (2.7% of the mean size) in ωB97M-V, 1.68 (2.7%) in ωB97M(2) and 0.32 (2.1%) in CCSD(T) (on the 1 that gave a value). No scored case had Rh or Ir.", "enthalpy_at_25_°C_eV": {"CCSD(T)": 3.62, "ωB97M-V": 3.61, "ωB97M(2)": 4.4}}}, "doses": [{"dose": "IrCp(CO)2", "sum": "IrCp(CO)2(g) + 2 Al* → IrAl(s) + Al(Cp)* + 2 CO(g)", "steps": [{"step": "IrCp(CO)2(g) → IrCp(CO)2*", "rev-vdW-DF2": [-2.86, 0.0, 3.7, 3.6, 3.6], "r²SCAN+rVV10": [-3.29, 0.0, 3.7, 3.6, 3.6], "optB88-vdW": [-2.76, 0.0, 3.7, 3.6, 3.6], "RPBE": [-1.23, 0.0, 3.7, 3.6, 3.6]}, {"step": "IrCp(CO)2* → Ir(CO)2* + (Cp)*", "note": "Its top is the highest of several saddles.", "rev-vdW-DF2": [-0.11, 0.52, 8.4, 9.2, 9.8], "r²SCAN+rVV10": [-0.05, 0.61, 7.5, 8.5, 9.2], "optB88-vdW": [-0.17, 0.45, 9.1, 9.8, 10.4], "RPBE": [-0.08, 0.89, 4.4, 6.0, 7.1], "bonds_at_the_saddle": "Ir–C 2.75 Å", "log10_prefactor": 13.8}, {"step": "Al* + (Cp)* → Al(Cp)*", "rev-vdW-DF2": [-0.46, 0.7, 5.8, 7.1, 8.0], "r²SCAN+rVV10": [-0.56, 0.77, 5.1, 6.5, 7.5], "optB88-vdW": [-0.6, 0.61, 6.8, 7.9, 8.7], "RPBE": [-1.13, 0.61, 6.9, 8.0, 8.7], "bonds_at_the_saddle": "Al–C 3.20 Å", "log10_prefactor": 13.3}, {"step": "Ir(CO)2* → Ir(CO)* + CO*", "rev-vdW-DF2": [0.03, 0.57, 6.6, 7.6, 8.3], "r²SCAN+rVV10": [0.0, 0.54, 6.9, 7.8, 8.5], "optB88-vdW": [0.04, 0.63, 5.9, 7.1, 7.8], "RPBE": [0.02, 0.74, 4.8, 6.1, 7.0], "bonds_at_the_saddle": "Ir–C 2.59 Å", "log10_prefactor": 12.6}, {"step": "Ir(CO)* → Ir* + CO*", "rev-vdW-DF2": [0.16, 0.66, 5.6, 6.8, 7.7], "r²SCAN+rVV10": [0.14, 0.62, 6.0, 7.2, 8.0], "optB88-vdW": [0.18, 0.73, 4.9, 6.2, 7.2], "RPBE": [0.21, 0.85, 3.6, 5.1, 6.2], "bonds_at_the_saddle": "Ir–C 2.38 Å", "log10_prefactor": 12.6}, {"step": "CO* → CO(g)", "times": "2", "rev-vdW-DF2": [2.19, 2.19, -6.7, -2.8, -0.1], "r²SCAN+rVV10": [2.42, 2.42, -9.0, -4.7, -1.7], "optB88-vdW": [2.11, 2.11, -5.8, -2.0, 0.6], "RPBE": [1.85, 1.85, -3.1, 0.2, 2.5], "log10_prefactor": 16.5}, {"step": "Ir* → Ir(s)", "reaction_energy_eV": {"rev-vdW-DF2": -1.71, "r²SCAN+rVV10": -1.82, "optB88-vdW": -1.55, "RPBE": -1.53}}, {"step": "Ir(s) + Al* → IrAl(s)", "reaction_energy_eV": {"rev-vdW-DF2": -0.97, "r²SCAN+rVV10": -1.13, "optB88-vdW": -0.99, "RPBE": -1.17}}]}, {"dose": "Al(CH3CH(CH2)CH3)3", "sum": "2 Al(CH3CH(CH2)CH3)3(g) + Al(Cp)* → AlCp(g) + 2 Al* + 6 CH3C(CH2)CH3(g) + 3 H2(g)", "steps": [{"step": "Al(CH3CH(CH2)CH3)3(g) → Al(CH3CH(CH2)CH3)3*", "times": "2", "rev-vdW-DF2": [-1.79, 0.0, 4.8, 4.7, 4.7], "r²SCAN+rVV10": [-2.09, 0.0, 4.8, 4.7, 4.7], "optB88-vdW": [-1.9, 0.0, 4.8, 4.7, 4.7], "RPBE": [0.44, 0.44, -5.7, -4.9, -4.4]}, {"step": "Al(CH3CH(CH2)CH3)3* → Al(CH3CH(CH2)CH3)2* + CH3CH(CH2)CH3*", "times": "2", "note": "Its lowest proposed path had no saddle. Any further barrier is the height of a pose on that path over the lowest one.", "rev-vdW-DF2": [-1.04, 0.0, 12.7, 12.7, 12.7], "r²SCAN+rVV10": [-1.13, 0.0, 12.2, 12.3, 12.3], "optB88-vdW": [-0.95, 0.0, 12.8, 12.8, 12.8], "RPBE": [-1.08, 0.0, 13.0, 13.1, 13.1], "log10_prefactor": 12.7}, {"step": "Al(CH3CH(CH2)CH3)2* → Al(CH3CH(CH2)CH3)* + CH3CH(CH2)CH3*", "times": "2", "rev-vdW-DF2": [-0.29, 0.45, 7.8, 8.7, 9.4], "r²SCAN+rVV10": [-0.32, 0.43, 8.1, 8.9, 9.5], "optB88-vdW": [-0.19, 0.52, 7.1, 8.1, 8.9], "RPBE": [-0.71, 0.36, 8.8, 9.5, 10.0], "bonds_at_the_saddle": "Al–C 2.69 Å", "log10_prefactor": 12.7}, {"step": "Al(Cp)* → AlCp(g)", "rev-vdW-DF2": [3.34, 3.34, -18.3, -12.3, -8.1], "r²SCAN+rVV10": [3.92, 3.92, -24.4, -17.3, -12.4], "optB88-vdW": [3.28, 3.28, -17.6, -11.7, -7.6], "RPBE": [2.67, 2.67, -11.0, -6.3, -3.0], "log10_prefactor": 17.2}, {"step": "Al(CH3CH(CH2)CH3)* → Al* + CH3CH(CH2)CH3*", "times": "2", "rev-vdW-DF2": [0.69, 1.55, -3.1, -0.3, 1.6], "r²SCAN+rVV10": [0.76, 1.8, -5.8, -2.6, -0.3], "optB88-vdW": [0.77, 1.59, -3.5, -0.7, 1.3], "RPBE": [1.15, 2.05, -8.5, -4.8, -2.2], "bonds_at_the_saddle": "Al–C 3.03 Å", "log10_prefactor": 13.3}, {"step": "CH3CH(CH2)CH3* → CH3C(CH2)CH3* + H*", "times": "6", "rev-vdW-DF2": [-0.58, 0.51, 9.1, 9.8, 10.4], "r²SCAN+rVV10": [-0.73, 0.48, 9.4, 10.1, 10.6], "optB88-vdW": [-0.48, 0.55, 8.6, 9.4, 10.0], "RPBE": [-0.33, 0.65, 7.6, 8.6, 9.3], "bonds_at_the_saddle": "C–H 1.73 Å", "log10_prefactor": 14.3}, {"step": "CH3C(CH2)CH3* → CH3C(CH2)CH3(g)", "times": "6", "rev-vdW-DF2": [1.17, 1.17, 5.9, 7.9, 9.3], "r²SCAN+rVV10": [1.4, 1.4, 3.4, 5.8, 7.6], "optB88-vdW": [1.1, 1.1, 6.6, 8.5, 9.8], "RPBE": [0.11, 0.11, 13.0, 13.1, 13.1], "log10_prefactor": 18.2}, {"step": "2 H* → H2*, with no saddle by assumption", "times": "3", "note": "Many starts of H2* fell apart as they relaxed on the learned potential PET-MAD, so the simulation lets it split and rejoin with no saddle, beside any path that has one. DFT didn't test that.", "reaction_energy_eV": {"rev-vdW-DF2": 1.2, "r²SCAN+rVV10": 1.43, "optB88-vdW": 1.09, "RPBE": 1.04}}, {"step": "H2* → H2(g)", "times": "3", "rev-vdW-DF2": [0.04, 0.04, 11.7, 11.6, 11.5], "r²SCAN+rVV10": [0.04, 0.04, 11.7, 11.6, 11.5], "optB88-vdW": [0.06, 0.06, 11.5, 11.5, 11.4], "RPBE": [-0.01, 0.0, 12.2, 12.0, 11.9], "log10_prefactor": 11.9}]}]}, "competing_reactions": {"fastest_steps_of_each_reactant_and_ligand": {"IrCp(CO)2*": [{"step": "IrCp(CO)2* → IrCp(CO)* + CO*", "rev-vdW-DF2": [-0.61, 0.27, 9.9, 10.4, 10.8], "r²SCAN+rVV10": [-0.66, 0.23, 10.3, 10.7, 11.0], "optB88-vdW": [-0.64, 0.23, 10.3, 10.7, 11.0], "RPBE": [-0.72, 0.19, 10.7, 11.1, 11.4], "bonds_at_the_saddle": "Ir–C 3.10 Å", "log10_prefactor": 12.7}, {"step": "IrCp(CO)2* → Ir(CO)2* + (Cp)*", "values": "as above"}, {"step": "IrCp(CO)2* → Ir(cyclo[CCHCHCHCH])(CO)2* + H*", "rev-vdW-DF2": [-0.27, 0.68, 6.7, 7.7, 8.4], "r²SCAN+rVV10": [-0.24, 0.62, 7.3, 8.2, 8.9], "optB88-vdW": [-0.22, 0.8, 5.5, 6.7, 7.6], "RPBE": [-0.03, 0.9, 4.3, 5.7, 6.8], "bonds_at_the_saddle": "C–H 1.33 Å", "log10_prefactor": 13.7}, {"step": "IrCp(CO)2* → IrCp(CO)2(g)", "rev-vdW-DF2": [2.86, 2.86, -11.2, -6.0, -2.4], "r²SCAN+rVV10": [3.29, 3.29, -15.7, -9.7, -5.5], "optB88-vdW": [2.76, 2.76, -10.0, -5.0, -1.6], "RPBE": [1.23, 1.23, 6.2, 8.4, 9.9], "log10_prefactor": 19.2}], "Al(CH3CH(CH2)CH3)3*": [{"step": "Al(CH3CH(CH2)CH3)3* → Al(CH3CH(CH2)CH3)2* + CH3CH(CH2)CH3*", "values": "as above"}, {"step": "Al(CH3CH(CH2)CH3)3* → Al(CH3CH(CH2)CH3)3(g)", "rev-vdW-DF2": [1.79, 1.79, -0.3, 3.1, 5.6], "r²SCAN+rVV10": [2.09, 2.09, -3.6, 0.5, 3.3], "optB88-vdW": [1.9, 1.9, -1.5, 2.2, 4.7], "RPBE": [-0.44, 0.0, 13.0, 13.1, 13.1], "log10_prefactor": 18.9}], "(Cp)*": [{"step": "(Cp)* → cyclo[CCHCHCHCH]* + H*", "rev-vdW-DF2": [0.39, 0.91, 4.9, 6.4, 7.4], "r²SCAN+rVV10": [0.38, 0.91, 4.8, 6.4, 7.4], "optB88-vdW": [0.37, 0.92, 4.7, 6.3, 7.3], "RPBE": [0.34, 0.85, 5.5, 6.9, 7.9], "bonds_at_the_saddle": "C–H 1.57 Å", "log10_prefactor": 14.4}], "CO*": [{"step": "CO* → CO(g)", "values": "as above"}, {"step": "CO* → C* + O*", "rev-vdW-DF2": [1.5, 2.81, -17.1, -12.0, -8.4], "r²SCAN+rVV10": [1.54, 3.0, -19.1, -13.7, -9.8], "optB88-vdW": [1.4, 2.82, -17.2, -12.1, -8.5], "RPBE": [2.09, 3.19, -21.1, -15.4, -11.3], "bonds_at_the_saddle": "C–O 1.79 Å", "log10_prefactor": 12.7}], "CH3CH(CH2)CH3*": [{"step": "CH3CH(CH2)CH3* → CH3C(CH2)CH3* + H*", "values": "as above"}, {"step": "CH3CH(CH2)CH3* → CH3CH(CH2)CH2* + H*", "rev-vdW-DF2": [-0.27, 0.47, 8.1, 8.8, 9.4], "r²SCAN+rVV10": [-0.33, 0.39, 9.0, 9.5, 10.0], "optB88-vdW": [-0.18, 0.59, 6.9, 7.8, 8.5], "RPBE": [-0.1, 0.61, 6.7, 7.6, 8.3], "bonds_at_the_saddle": "C–H 1.51 Å", "log10_prefactor": 13.0}]}, "the_precursor_alone": {"about": "One dose and purge of the precursor on the clean face at 400 °C, in rev-vdW-DF2's simulation.", "gases_given_off_less_taken_up_per_nm2": {"CO(g)": 7.9, "H2(g)": 5.1, "IrCp(CO)2(g)": -3.9}, "left_on_each_nm2": {"CCHCHCC*": 2.3, "CCHCHCHC*": 1.6, "Ir*": 0.065}, "one_of_its_routes": "IrCp(CO)2(g) → Ir(s) + CCHCHCHC* + 2 CO(g) + H2(g)", "steps": [{"step": "IrCp(CO)2(g) → IrCp(CO)2*", "values": "as above"}, {"step": "IrCp(CO)2* → IrCp(CO)* + CO*", "values": "as above"}, {"step": "IrCp(CO)* → Ir(Cp)* + CO*", "rev-vdW-DF2": [-0.34, 0.12, 11.3, 11.5, 11.7], "r²SCAN+rVV10": [-0.4, 0.07, 11.7, 11.9, 12.0], "optB88-vdW": [-0.34, 0.12, 11.2, 11.5, 11.6], "RPBE": [-0.52, 0.08, 11.7, 11.9, 12.0], "bonds_at_the_saddle": "Ir–C 2.65 Å", "log10_prefactor": 12.5}, {"step": "Ir(Cp)* → Ir(cyclo[CCHCHCHCH])* + H*", "rev-vdW-DF2": [0.19, 1.12, 1.3, 3.1, 4.4], "r²SCAN+rVV10": [0.12, 1.07, 1.8, 3.6, 4.8], "optB88-vdW": [0.33, 1.28, -0.4, 1.7, 3.2], "RPBE": [0.43, 1.35, -1.2, 1.1, 2.7], "bonds_at_the_saddle": "C–H 1.41 Å", "log10_prefactor": 13.0}, {"step": "Ir(cyclo[CCHCHCHCH])* → Ir* + cyclo[CCHCHCHCH]*", "rev-vdW-DF2": [1.21, 1.31, -0.3, 2.1, 3.8], "r²SCAN+rVV10": [1.41, 1.52, -2.5, 0.3, 2.2], "optB88-vdW": [1.07, 1.19, 1.0, 3.2, 4.7], "RPBE": [1.3, 1.43, -1.5, 1.1, 2.9], "bonds_at_the_saddle": "Ir–C 2.63 Å", "log10_prefactor": 13.7}, {"step": "cyclo[CCHCHCHCH]* → cyclo[CCCHCHCH]* + H*", "rev-vdW-DF2": [-0.34, 0.47, 9.2, 9.9, 10.4], "r²SCAN+rVV10": [-0.44, 0.41, 9.9, 10.5, 10.9], "optB88-vdW": [-0.32, 0.5, 8.9, 9.7, 10.2], "RPBE": [-0.32, 0.5, 9.0, 9.7, 10.2], "bonds_at_the_saddle": "C–H 1.43 Å", "log10_prefactor": 14.1}, {"step": "cyclo[CCCHCHCH]* → CCHCHCHC*", "rev-vdW-DF2": [-0.34, 0.81, 4.7, 6.2, 7.2], "r²SCAN+rVV10": [-0.4, 0.86, 4.3, 5.8, 6.9], "optB88-vdW": [-0.27, 0.81, 4.8, 6.2, 7.2], "RPBE": [-0.35, 0.87, 4.1, 5.7, 6.8], "bonds_at_the_saddle": "C–C 2.25 Å", "log10_prefactor": 13.3}, {"step": "CO* → CO(g)", "times": "2", "values": "as above"}, {"step": "2 H* → H2*, with no saddle by assumption", "values": "as above"}, {"step": "H2* → H2(g)", "values": "as above"}, {"step": "Ir* → Ir(s)", "values": "as above"}]}, "by_thermodynamics": {"about": "Each reactant's most favourable overall reaction by itself or with the film, whatever its rate, among the calculated solids and this network's gases, by rev-vdW-DF2's free energy at 300 °C.", "IrCp(CO)2": {"reaction": "4/3 IrAl(s) + IrCp(CO)2(g) → 2/3 Al2O3(s) + 7/3 Ir(s) + 23/4 C(s) + 5/4 CH4(g)", "electronic energy, and free energy at 200, 300 and 400 °C with each gas at 1 bar, in eV": {"rev-vdW-DF2": [-8.05, -7.51, -7.39, -7.27], "r²SCAN+rVV10": [-8.5, -7.96, -7.85, -7.73], "optB88-vdW": [-8.4, -7.86, -7.74, -7.62], "RPBE": [-5.38, -4.83, -4.72, -4.6]}, "agreement": "The functionals agree on the sign at 300 °C, where they differ by up to 3.13 eV, or 45% of its mean size."}, "Al(CH3CH(CH2)CH3)3": {"reaction": "1/2 IrAl(s) + Al(CH3CH(CH2)CH3)3(g) → 1/2 IrAl3(s) + 21/4 C(s) + 27/4 CH4(g)", "electronic energy, and free energy at 200, 300 and 400 °C with each gas at 1 bar, in eV": {"rev-vdW-DF2": [-3.01, -6.89, -7.61, -8.3], "r²SCAN+rVV10": [-3.1, -6.99, -7.7, -8.4], "optB88-vdW": [-2.94, -6.82, -7.54, -8.23], "RPBE": [-3.31, -7.19, -7.91, -8.6]}, "agreement": "The functionals agree on the sign at 300 °C, where they differ by up to 0.37 eV, or 5% of its mean size."}}, "decomposition_in_the_gas": {"method": "Single points in Gaussian bases in our DFT code, on PBE0-D3(BJ) structures, for the single steps that a search with the learned potential OrbMol-v2 found likeliest. Saddles have transition-state theory's rates, and bonds that break without one a ceiling, from rejoining at every collision. The rates are for 10 Pa of the vapour in 100 Pa of N2, and are forward ones alone, so less is lost where the products rejoin. Surfaces, chains and routes of several steps aren't counted, and can be far faster. Against 5 measured rates of silanes' and aluminium alkyls' eliminations at high pressure, the rates were off by a mean factor of 18.1 in ωB97M-V, 19.8 in PBE0-D3(BJ) and 86.0 in r²SCAN-D4. As free-energy barriers, in ωB97M-V, 8 differences between them of over 0.2 eV (0.68 on average) were 29% off, and 100% had the right sign. So ωB97M-V missed our pass mark (tenfold, with differences under 50% off and 85% right in sign). No transition metal's rate was checked, nor the slowing at low pressure. These rates aren't in the simulation.", "IrCp(CO)2": {"fastest_at_400_°C": "IrCp(CO)2 → IrCp(CO) + CO", "doubts": ["Some of these results are doubtful; see the notes after them."], "log10 of a ceiling on the calculated channels' forward rate per second at 200, 300 and 400 °C": {"ωB97M-V": [-11.3, -6.1, -2.4], "PBE0-D3(BJ)": [-14.3, -8.5, -4.5], "r²SCAN-D4": [-14.4, -8.6, -4.6], "ωB97M(2)": [-14.0, -8.3, -4.4], "CCSD(T)": [-12.7, -7.2, -3.4]}, "notes_on_the_results": {"doubts": ["The fastest channel, IrCp(CO)2 → IrCp(CO) + CO, needs a change of spin, so its real rate may be lower by many powers of ten."]}}, "Al(CH3CH(CH2)CH3)3": {"fastest_at_400_°C": "Al(CH3CH(CH2)CH3)3 → AlH(CH3CH(CH2)CH3)2 + CH3C(CH2)CH3", "doubts": ["Some of these results are doubtful; see the notes after them."], "log10 of the calculated channels' forward rate per second at 200, 300 and 400 °C": {"ωB97M-V": [1.4, 3.6, 5.1], "PBE0-D3(BJ)": [2.2, 4.3, 5.7], "r²SCAN-D4": [3.6, 5.4, 6.4], "ωB97M(2)": [1.1, 3.3, 4.9], "CCSD(T)": [1.1, 3.3, 4.9]}, "notes_on_the_results": {"doubts": ["This molecule is one of the check's. At 140 °C and high pressure, ωB97M-V's rate for single molecules is 280 times too fast."]}}}}, "simulated_growth": {"about": "Simulated every 25 °C. Growth is the metal's atoms a nm² in the last cycle, and counts from 0.15. It's unlimited, as in chemical vapour deposition, if it's over 30 or if a dose of the precursor by itself still deposits over a quarter as much after 200 to 1,900 s of it, on the shared steps, which lack any traps or routes that this cycle's add. That deposit may then still be changing, by tenfold or more. What one reactant deposits otherwise is named at about that share, and etching is a net loss of the metal. Such rates assume an endless supply of gas. Self-limited growth needn't be saturated, since the cycle may clear the residues that stop a reactant by itself. A window is where growth is self-limited, the metal's share of the deposit is within 9 at.% of the film's, the precursor doesn't go on depositing with its residues, and no foreign solid is named. One is named only if it's favoured at the end of every dose (in unlimited growth, of the precursor's), among the elements and the incomplete set of compounds, nearly all binary, that were calculated. The face also has to hold over one atom a nm² of each of its foreign elements, even if only in whole ligands, so a solid may be favoured within a window too. Of several, the one that gains most for each of its atoms is named, though another may be more stable. Where the cycles swing, and no solid passes that test in all of them, one that passes it in over half of them is named. All four functionals put every checked deposition from a halide, a carbonyl or RuO4 too far uphill, by about half of its enthalpy's mean size, so a lack of growth, or etching, may be false even where they agree.", "doubt": "The precursor's carbon has no sink in the model's main runs, so any that stays shuts the face, and limits the growth by assumption. A lack of deposition by the precursor alone, or a window's upper end, is therefore no sign that it's stable. In the other limit, if its carbon can also become graphite with no barrier, which may be too easy, the precursor alone first goes on depositing at 475 °C in rev-vdW-DF2. Only bare C atoms and chains become graphite, so any other fragments can jam the face, and delay that by over 100 K.", "rev-vdW-DF2": {"outcomes": {"50 to 75 °C": "no growth of IrAl", "100 to 425 °C": "no growth of IrAl, with solid C favoured", "450 to 550 °C": "no growth of IrAl, with solid C favoured; the co-reactant by itself, from the clean face, goes on depositing its own metal", "575 to 650 °C": "the cycles deposit an excess of the co-reactant's metal, with solid C favoured; the co-reactant by itself, from the clean face, goes on depositing its own metal"}, "°C": [100, 150, 200, 250, 300, 350, 400], "Ir in a cycle": [0.014, 0, 0, 0, 0, 0, 0], "Al in a cycle": [0, 0, 0, 0, 0, 0, 0], "Ir from the precursor alone, with no sink for its carbon": [0.0068, 0.026, 0, 0, 0, 0, 0], "Ir from the precursor alone, if its residues can form solids, and its carbon graphite, with no barrier": [0.0068, 0.026, 0, 0, 0, 0, 0], "still_changing_in_the_last_cycle": "475 to 525 °C", "earlier_cycles_that_did_grow_where_the_last_doesn't,_if_ten_or_more": {"125 °C": 10}, "where_the_layer_swings_from_cycle_to_cycle_so_that_the_last_ones'_mean_is_given": "550 to 575 °C", "C left in broken ligands by its first dose": [6.7, 7.5, 14, 20, 20, 20, 20], "at_400_°C_where_the_cycles_give_no_growth": {"left_on_each_nm2": {"Al*": 4.0, "CCHCHCC*": 3.8, "Al(CH3CH(CH2)CH3)*": 3.2, "CCHCHCHC*": 0.12}, "most_limiting_step": "None was found within a few cycles, but making CHCHCC* → C2H2* + C2* ten times faster both ways helps later. Over the last 20 of 200 more cycles the mean growth is 1.9e-05 with that haste, and 2.7e-06 without. No other step was followed so long."}}, "r²SCAN+rVV10": {"outcomes": {"50 to 125 °C": "no growth of IrAl", "150 to 475 °C": "no growth of IrAl, with solid C favoured", "500 to 575 °C": "no growth of IrAl, with solid C favoured; the co-reactant by itself, from the clean face, goes on depositing its own metal", "600 to 650 °C": "the cycles deposit an excess of the co-reactant's metal, with solid C favoured; the co-reactant by itself, from the clean face, goes on depositing its own metal"}, "°C": [100, 150, 200, 250, 300, 350, 400], "Ir in a cycle": [0, 0, 0, 0, 0, 0, 0], "Al in a cycle": [0, 0, 0, 0, 0, 0, 0], "Ir from the precursor alone, with no sink for its carbon": [0, 0, 0.028, 0, 0, 0, 0], "Ir from the precursor alone, if its residues can form solids, and its carbon graphite, with no barrier": [0, 0, 0.028, 0, 0, 0, 0], "atoms from Al(CH3CH(CH2)CH3)3 alone, in one dose after a long exposure of the clean face": [0, 0, 0, 0, 0, 0.022, 0.098], "still_changing_in_the_last_cycle": "200, 525, 575 and 625 °C", "where_the_layer_swings_from_cycle_to_cycle_so_that_the_last_ones'_mean_is_given": "600 °C", "C left in broken ligands by its first dose": [4.0, 6.2, 10, 15, 20, 20, 20], "at_400_°C_where_the_cycles_give_no_growth": {"left_on_each_nm2": {"Al(CH3CH(CH2)CH3)*": 3.2, "Al*": 3.2, "CCHCHCC*": 2.6, "CCHCHCHC*": 1.3}, "most_limiting_step": "cyclo[CCHCHCHCH]* + H* → (Cp)*, in the dose and purge of Al(CH3CH(CH2)CH3)3. Its barrier on the bare face is 0.54 eV. Made ten times faster both ways, it raises the growth a few cycles later from 7.6e-06 to 1.2e-05, the most of 1 tried that pile up no residue. Over the last 20 of 200 more cycles the mean growth is 1e-05 with that haste, and 2.7e-06 without."}}, "optB88-vdW": {"outcomes": {"50 °C": "no growth of IrAl", "75 to 425 °C": "no growth of IrAl, with solid C favoured", "450 to 475 °C": "no growth of IrAl, with solid C favoured; the co-reactant by itself, from the clean face, goes on depositing its own metal", "500 °C": "no growth of IrAl, with solid C favoured", "525 to 650 °C": "no growth of IrAl, with solid C favoured; the co-reactant by itself, from the clean face, goes on depositing its own metal"}, "°C": [100, 150, 200, 250, 300, 350, 400], "Ir in a cycle": [0, 0, 0, 0, 0, 0, 0], "Al in a cycle": [0, 0, 0, 0, 0, 0, 0], "Ir from the precursor alone, with no sink for its carbon": [0.009, 0.011, 0, 0, 0, 0, 0], "Ir from the precursor alone, if its residues can form solids, and its carbon graphite, with no barrier": [0.009, 0.011, 0, 0, 0, 0, 0], "still_changing_in_the_last_cycle": "125, 300, 500 to 550 and 600 °C", "C left in broken ligands by its first dose": [3.5, 3.7, 16, 20, 20, 20, 20], "at_400_°C_where_the_cycles_give_no_growth": {"left_on_each_nm2": {"Al*": 4.0, "CCHCHCC*": 3.9, "Al(CH3CH(CH2)CH3)*": 3.2, "CCHCHCHC*": 0.057}, "most_limiting_step": "None was found within a few cycles, but making CHCHCC* → C2H2* + C2* ten times faster both ways helps later. Over the last 20 of 200 more cycles the mean growth is 1.8e-05 with that haste, and 2.7e-06 without. No other step was followed so long."}}, "RPBE": {"outcomes": {"50 to 75 °C": "no growth of IrAl", "100 to 650 °C": "no growth of IrAl, with solid C favoured"}, "°C": [100, 150, 200, 250, 300, 350, 400], "Ir in a cycle": [0, 0, 0, 0, 0, 0, 0], "Al in a cycle": [0, 0, 0, 0, 0, 0, 0], "Ir from the precursor alone, with no sink for its carbon": [0, 0, 0.028, 0, 0, 0, 0], "Ir from the precursor alone, if its residues can form solids, and its carbon graphite, with no barrier": [0, 0, 0.028, 0, 0, 0, 0.068], "C left in broken ligands by its first dose": [0, 0.1, 1.2, 7.5, 12, 12, 12], "at_400_°C_where_the_cycles_give_no_growth": {"left_on_each_nm2": {"CCHCHCC*": 3.3, "C2*": 0.38, "CCHCHCHC*": 0.34, "Ir*": 0.21}, "most_limiting_step": "None was found within a few cycles, but making CHCHCC* → C2H2* + C2* ten times faster both ways helps later. Over the last 20 of 200 more cycles the mean growth is 1.7e-06 with that haste, and 1.8e-07 without. No other step was followed so long."}}, "rev-vdW-DF2, if every adsorbate crowds every other": {"50 °C": "no growth of IrAl", "75 to 150 °C": "no growth of IrAl, with solid C favoured", "175 °C": "no growth of IrAl", "200 to 650 °C": "no growth of IrAl, with solid C favoured"}}, "one_simulated_cycle": {"about": "Cycle 100 of rev-vdW-DF2's simulation at 400 °C, on each nm². Only the largest amounts are given.", "doses": [{"dose": "IrCp(CO)2", "gases_given_off_less_taken_up": {}, "left_after_its_purge": {"Al*": 4.0, "CCHCHCC*": 3.8, "Al(CH3CH(CH2)CH3)*": 3.2, "CCHCHCHC*": 0.12}, "change_in_solids": {}}, {"dose": "Al(CH3CH(CH2)CH3)3", "gases_given_off_less_taken_up": {"CH3C(CH2)CH3(g)": 0.0057}, "left_after_its_purge": {"Al*": 4.0, "CCHCHCC*": 3.8, "Al(CH3CH(CH2)CH3)*": 3.2, "CCHCHCHC*": 0.12}, "change_in_solids": {}}]}, "simulated_window_up_to_400_°C": {"rev-vdW-DF2": "none", "r²SCAN+rVV10": "none", "optB88-vdW": "none", "RPBE": "none", "agreement": "No functional has one.", "rev-vdW-DF2, if every adsorbate crowds every other": "none"}}